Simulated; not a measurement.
{"formula": "TiRhIr2Al4", "space_group": "R-3m", "property": "magnetocrystalline anisotropy and orbital moments", "method": {"name": "r²SCAN with spin–orbit coupling, in the projected form, by second variation, summed by tetrahedra", "program": "dft", "known_error": "On 20 ferromagnetic metals in our tests, given their measured structures and orders, it had the measured easy direction for 16 and the anisotropy constant within a factor of two for 10, but another order can reverse its sign. r²SCAN has no unique form for spins that can tilt. On 60 random magnets with small cells, in the DFT code but with smearing, older PAW data and coarser k-meshes, the spin–orbit part in its multicollinear form, which we trust less, differed from the projected form's by a median of 21%, and had the other sign for 6. In the projected form, second variation came within 10% of self-consistent runs for 56 of the 58 of those that had both."}, "notes": ["With so heavy an element, second variation can be a third off a self-consistent result.", "The anisotropy is for 0 K, and includes the dipolar energy. We haven't tested the orbital moments against measurements.", "The remaining notes are on the crystal's structure and ground state.", "r²SCAN can give a metal moments that are too large, or that the real one lacks, and can choose the wrong order."], "caution": "The crystal's structure or ground state is in some doubt; see the notes after the results.", "structure": {"cell": {"a": 4.274, "c": 21.148}, "sites": [["Ti", "3a", 0, 0, 0], ["Rh", "3b", 0, 0, 0.5], ["Ir", "6c", 0, 0, 0.2522], ["Al", "6c", 0, 0, 0.1294], ["Al", "6c", 0, 0, 0.3797]], "relaxed_in": "r²SCAN", "starting_structure": "a calculated one from the Alexandria database"}, "values": {"anisotropy_constant_MJ_per_m3": 3.12, "anisotropy_energy_meV_per_magnetic_atom": 2.2, "easy_axis": "[0.50 1 −0.21]", "direction_is_clear_of_the_k_point_error": true, "orbital_moments_μB": {"spins along [0.50 1 −0.21]": {"Ti": 0.017, "Ir": -0.006}, "spins along [0.50 1 0.15]": {"Ti": 0.023, "Ir": -0.002}}}, "ground_state": {"method": "r²SCAN", "program": "dft", "energy_above_hull_meV_per_atom": 94, "magnetic_order": "antiferromagnetic", "kind_of_order_is_decided_in_this_method": false}, "notes_on_the_results": {"notes": ["In the calculated order, spins are opposed in 2/3 of the Ti–Ti pairs at 4.27 Å. The real crystal's pattern can be another.", "Spin–orbit coupling is added to the collinear state by second variation. In r²SCAN the spin moments within atomic spheres are Ti ±1.08, Rh ±0.08 μB.", "The easiest direction is [0.50 1 −0.21]. Spins along [0.50 1 0.15] cost 2.17 meV per magnetic atom more, and along a, the hardest, 2.21. The barrier between the first two is K = 3.12 MJ/m³, to within about 0.08 from the k-points and how they are summed. The order has less symmetry than the crystal, and this is for the domain whose spins are reversed by the shortest step along [110] and kept by that along a.", "In meV per magnetic atom, the energy along [0.50 1 0.15] less that along [0.50 1 −0.21] is made of +2.10 from spin–orbit coupling in second variation with smearing, +0.07 from removing the smearing and +0.00 from the dipolar fields between the atoms (without a sample's shape). Half the change in each element's spin–orbit energy is Ti −0.09, Rh +0.02, Ir +1.95, Al −0.01. That splits what two elements cause together equally between them, and would add up to the first part if second order were exact.", "Orbital moments are means over a site's atoms, projected on orthogonalised (Löwdin) atomic orbitals, in second variation, and positive where parallel to the atom's spin.", "The dipolar part is summed over the spin density of the run without spin–orbit coupling. It leaves out each atom's field on itself, taking an atom to be all the points that lie nearest to it.", "In its projected form, r²SCAN sees the spin density only along the direction that is being tested, so a tilt of the spins away from that direction has no exchange field.", "The finest k-mesh has 4,860 points. The directions' energies are summed on it by tetrahedra, which have no smearing but converge more slowly with the k-mesh. The density, the spin and orbital moments and the elements' shares have a Gaussian smearing of 0.1 eV. The PAW data and the cutoff, of 627 eV, are the defaults of the DFT code.", "The remaining notes are on the crystal's structure and ground state.", "The magnetic order is undecided, since the lowest states are too close to rank with confidence.", "In its magnetic order, a distortion strains the crystal by up to 1.2% and shifts atoms by up to 0.02 Å, which is averaged out in the structure that is given."]}, "run_times": {"this_property": ["r²SCAN single point (16 atoms, 180 k-points, spin-polarised): 26 s on 8 vCPUs (Intel Xeon).", "NumPy and SciPy, dipolar sum over the spin density: 5 s on 8 vCPUs (Intel Xeon).", "r²SCAN single point with force-theorem magnetic anisotropy, continued from the converged state, 2 runs (16 atoms, 180 k-points, spin-polarised): 7.2 min (1,440-point k-mesh for the non-self-consistent bands) and 19 min (4,860-point k-mesh for the non-self-consistent bands) on 8 vCPUs (Intel Xeon).", "Together these used 3.5 vCPU-hours."]}}